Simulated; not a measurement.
{"series": "Responses to fields and strains: Fluorite oxides with 2 Al on cation sites and 1 anion vacancy, in a cell of 32 formula units, as a (001) film at -1% strain", "what_changes": "the host", "about": "These values are gathered from the members' own records, and the series may have further members that aren't given here. A pair of members is compared in the methods that have both. The methods disagree on it if two put it in opposite orders, each by more than any stated margin, and it's otherwise too close to tell if one is within that margin. Signs are counted likewise. A percentage is null where the mean size is within the margin. Agreement between methods doesn't show that they're right.", "quantities": [{"quantity": "the polar phase's static permittivity normal to the film", "methods_and_checks": ["DFT, for one domain at 0 K, from structures that the learned potential PET-MAD proposed. Each functional has its own relaxations. Against measurements, the static permittivity of stress-free cells in r²SCAN+rVV10 had errors of −31 to +145% (8 values) in HfO2 and its alloys and −11 to +27% (6 values) in ZrO2 and its alloys."], "members": [{"member": "Hf0.5Zr0.5O2", "r²SCAN+rVV10": 29.4, "r²SCAN": 30.5, "PBEsol": 29.6, "LDA": 27.5}, {"member": "HfO2", "r²SCAN+rVV10": 25.9, "r²SCAN": 26.9, "PBEsol": 26.3, "LDA": 25.3}, {"member": "ZrO2", "r²SCAN+rVV10": 39.4, "r²SCAN": 39.5, "PBEsol": 37.9, "LDA": 33.2}], "agreement": {"margin": 0.3, "all methods": {"on_each_member's_sign": {"agree": 3, "disagree": 0}, "on_each_pair's_order": {"agree": 3, "disagree": 0}}, "r²SCAN against r²SCAN+rVV10": {"on_each_member's_sign": {"agree": 3, "disagree": 0}, "on_each_pair's_order": {"agree": 3, "disagree": 0}, "mean_difference": 0.733, "mean_absolute_difference_as_percent_of_the_mean_size": 2.3, "mean_absolute_difference_in_changes_between_members_as_percent_of_their_mean_size": 7.4}, "PBEsol against r²SCAN+rVV10": {"on_each_member's_sign": {"agree": 3, "disagree": 0}, "on_each_pair's_order": {"agree": 3, "disagree": 0}, "mean_difference": -0.3, "mean_absolute_difference_as_percent_of_the_mean_size": 2.2, "mean_absolute_difference_in_changes_between_members_as_percent_of_their_mean_size": 14.1}, "LDA against r²SCAN+rVV10": {"on_each_member's_sign": {"agree": 3, "disagree": 0}, "on_each_pair's_order": {"agree": 3, "disagree": 0}, "mean_difference": -2.9, "mean_absolute_difference_as_percent_of_the_mean_size": 9.2, "mean_absolute_difference_in_changes_between_members_as_percent_of_their_mean_size": 41.5}}}, {"quantity": "the polar phase's e33, in C/m²", "methods_and_checks": ["DFT, for one domain at 0 K, from structures that the learned potential PET-MAD proposed. Each functional has its own relaxations. Signs are for an axis along the polarisation, as counted from the fluorite structure. This quantity wasn't checked against measurements in HfO2 or ZrO2."], "members": [{"member": "Hf0.5Zr0.5O2", "r²SCAN+rVV10": -1.15, "r²SCAN": -0.97, "PBEsol": -0.89, "LDA": -0.91}, {"member": "HfO2", "r²SCAN+rVV10": -1.01, "r²SCAN": -1.06, "PBEsol": -0.89, "LDA": -0.79}, {"member": "ZrO2", "r²SCAN+rVV10": -1.48, "r²SCAN": -0.93, "PBEsol": -1.01, "LDA": -1.05}], "agreement": {"margin": 0.015, "all methods": {"on_each_member's_sign": {"agree": 3, "disagree": 0}, "on_each_pair's_order": {"agree": 0, "disagree": 3}}, "r²SCAN against r²SCAN+rVV10": {"on_each_member's_sign": {"agree": 3, "disagree": 0}, "on_each_pair's_order": {"agree": 0, "disagree": 3}, "mean_difference": 0.227, "mean_absolute_difference_as_percent_of_the_mean_size": 21.4, "mean_absolute_difference_in_changes_between_members_as_percent_of_their_mean_size": 127.7}, "PBEsol against r²SCAN+rVV10": {"on_each_member's_sign": {"agree": 3, "disagree": 0}, "on_each_pair's_order": {"agree": 2, "disagree": 0, "too_close_to_tell": 1}, "mean_difference": 0.283, "mean_absolute_difference_as_percent_of_the_mean_size": 23.4, "mean_absolute_difference_in_changes_between_members_as_percent_of_their_mean_size": 74.5}, "LDA against r²SCAN+rVV10": {"on_each_member's_sign": {"agree": 3, "disagree": 0}, "on_each_pair's_order": {"agree": 3, "disagree": 0}, "mean_difference": 0.297, "mean_absolute_difference_as_percent_of_the_mean_size": 24.5, "mean_absolute_difference_in_changes_between_members_as_percent_of_their_mean_size": 44.7}}}, {"quantity": "the polar phase's d33 with its plane clamped, in pm/V", "methods_and_checks": ["DFT, for one domain at 0 K, from structures that the learned potential PET-MAD proposed. Each functional has its own relaxations. Signs are for an axis along the polarisation, as counted from the fluorite structure. This quantity wasn't checked against measurements in HfO2 or ZrO2."], "members": [{"member": "Hf0.5Zr0.5O2", "r²SCAN+rVV10": -3.1, "r²SCAN": -2.66, "PBEsol": -2.34, "LDA": -2.19}, {"member": "HfO2", "r²SCAN+rVV10": -2.52, "r²SCAN": -2.89, "PBEsol": -2.26, "LDA": -1.82}, {"member": "ZrO2", "r²SCAN+rVV10": -5.09, "r²SCAN": -2.77, "PBEsol": -2.96, "LDA": -2.65}], "agreement": {"margin": 0.05, "all methods": {"on_each_member's_sign": {"agree": 3, "disagree": 0}, "on_each_pair's_order": {"agree": 1, "disagree": 2}}, "r²SCAN against r²SCAN+rVV10": {"on_each_member's_sign": {"agree": 3, "disagree": 0}, "on_each_pair's_order": {"agree": 1, "disagree": 2}, "mean_difference": 0.797, "mean_absolute_difference_as_percent_of_the_mean_size": 29.2, "mean_absolute_difference_in_changes_between_members_as_percent_of_their_mean_size": 104.7}, "PBEsol against r²SCAN+rVV10": {"on_each_member's_sign": {"agree": 3, "disagree": 0}, "on_each_pair's_order": {"agree": 3, "disagree": 0}, "mean_difference": 1.05, "mean_absolute_difference_as_percent_of_the_mean_size": 29.4, "mean_absolute_difference_in_changes_between_members_as_percent_of_their_mean_size": 72.8}, "LDA against r²SCAN+rVV10": {"on_each_member's_sign": {"agree": 3, "disagree": 0}, "on_each_pair's_order": {"agree": 3, "disagree": 0}, "mean_difference": 1.35, "mean_absolute_difference_as_percent_of_the_mean_size": 37.8, "mean_absolute_difference_in_changes_between_members_as_percent_of_their_mean_size": 67.7}}}, {"quantity": "the tetragonal phase's static permittivity normal to the film, with its fourfold axis in the film's plane", "methods_and_checks": ["DFT, for one domain at 0 K, from structures that the learned potential PET-MAD proposed. Each functional has its own relaxations. Against measurements, the static permittivity of stress-free cells in r²SCAN+rVV10 had errors of −31 to +145% (8 values) in HfO2 and its alloys and −11 to +27% (6 values) in ZrO2 and its alloys."], "members": [{"member": "Hf0.5Zr0.5O2", "note": "In r²SCAN the tetragonal cell has distorted with the cell's own period, and only 57% of the Hf and Zr that could have eight bonds keep them. That can halve its permittivity. The other methods are in a less distorted form.", "r²SCAN+rVV10": 76.2, "r²SCAN": 44.9, "PBEsol": 78.7, "LDA": 49.9}, {"member": "HfO2", "note": "In every method the tetragonal cell has distorted with the cell's own period, and only 46 to 50% of the Hf and Zr that could have eight bonds keep them. That can halve its permittivity.", "r²SCAN+rVV10": 31.1, "r²SCAN": 32.8, "PBEsol": 33.7, "LDA": 31.1}, {"member": "ZrO2", "r²SCAN+rVV10": 47.8, "r²SCAN": 54.2, "PBEsol": 51.4, "LDA": 41.8}], "agreement": {"margin": 0.4, "all methods": {"on_each_member's_sign": {"agree": 3, "disagree": 0}, "on_each_pair's_order": {"agree": 2, "disagree": 1}}, "r²SCAN against r²SCAN+rVV10": {"on_each_member's_sign": {"agree": 3, "disagree": 0}, "on_each_pair's_order": {"agree": 2, "disagree": 1}, "mean_difference": -7.73, "mean_absolute_difference_as_percent_of_the_mean_size": 25.4, "mean_absolute_difference_in_changes_between_members_as_percent_of_their_mean_size": 83.6}, "PBEsol against r²SCAN+rVV10": {"on_each_member's_sign": {"agree": 3, "disagree": 0}, "on_each_pair's_order": {"agree": 3, "disagree": 0}, "mean_difference": 2.9, "mean_absolute_difference_as_percent_of_the_mean_size": 5.6, "mean_absolute_difference_in_changes_between_members_as_percent_of_their_mean_size": 2.4}, "LDA against r²SCAN+rVV10": {"on_each_member's_sign": {"agree": 3, "disagree": 0}, "on_each_pair's_order": {"agree": 3, "disagree": 0}, "mean_difference": -10.8, "mean_absolute_difference_as_percent_of_the_mean_size": 20.8, "mean_absolute_difference_in_changes_between_members_as_percent_of_their_mean_size": 58.3}}}, {"quantity": "the monoclinic phase's static permittivity normal to the film, with its long axis (when stress-free) along the film's normal and its twofold axis in the film's plane", "methods_and_checks": ["DFT, for one domain at 0 K, from structures that the learned potential PET-MAD proposed. Each functional has its own relaxations. Against measurements, the static permittivity of stress-free cells in r²SCAN+rVV10 had errors of −31 to +145% (8 values) in HfO2 and its alloys and −11 to +27% (6 values) in ZrO2 and its alloys."], "members": [{"member": "Hf0.5Zr0.5O2", "r²SCAN+rVV10": 15.5, "r²SCAN": 15.7, "PBEsol": 16.1, "LDA": 15.7}, {"member": "HfO2", "r²SCAN+rVV10": 14.7, "r²SCAN": 14.9, "PBEsol": 15.4, "LDA": 15.0}, {"member": "ZrO2", "r²SCAN+rVV10": 16.2, "r²SCAN": 16.4, "PBEsol": 16.8, "LDA": 16.2}], "agreement": {"margin": 0.2, "all methods": {"on_each_member's_sign": {"agree": 3, "disagree": 0}, "on_each_pair's_order": {"agree": 3, "disagree": 0}}, "r²SCAN against r²SCAN+rVV10": {"on_each_member's_sign": {"agree": 3, "disagree": 0}, "on_each_pair's_order": {"agree": 3, "disagree": 0}, "mean_difference": 0.2, "mean_absolute_difference_as_percent_of_the_mean_size": 1.3, "mean_absolute_difference_in_changes_between_members_as_percent_of_their_mean_size": 0.0}, "PBEsol against r²SCAN+rVV10": {"on_each_member's_sign": {"agree": 3, "disagree": 0}, "on_each_pair's_order": {"agree": 3, "disagree": 0}, "mean_difference": 0.633, "mean_absolute_difference_as_percent_of_the_mean_size": 4.1, "mean_absolute_difference_in_changes_between_members_as_percent_of_their_mean_size": 6.7}, "LDA against r²SCAN+rVV10": {"on_each_member's_sign": {"agree": 3, "disagree": 0}, "on_each_pair's_order": {"agree": 3, "disagree": 0}, "mean_difference": 0.167, "mean_absolute_difference_as_percent_of_the_mean_size": 1.1, "mean_absolute_difference_in_changes_between_members_as_percent_of_their_mean_size": 20.0}}}]}